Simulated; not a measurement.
{"formula": "Y3Pd2Cu", "space_group": "P2_1/m", "property": "relaxed structure and formation energy", "method": {"name": "r²SCAN", "program": "dft", "known_error": "On alloys and other crystals with few anions or none in our tests, it missed measured formation enthalpies by 0.05 eV per atom and volumes by 1.5% on average. Its competing phases and elements may have used any of our builds. Put on one zero, their energies agreed within 0.13 meV per atom in nine of ten, but about one magnetic run in fifty ended in another state."}, "notes": ["A learned potential took the relaxation's first steps, and DFT finished it. No distortion of lower symmetry was looked for, except any that an order of spins or orbitals brings, so the crystal may be unstable against one.", "The hull is built from a list of measured and predicted phases of these elements, in the same method. Most of those were relaxed by a learned potential and then loosely by DFT, which in a few left the potential's cell as it was.", "In our tests the cohesive energies of 22 transition metals missed by 0.4 eV per atom on average, and a compound carries its elements' errors in proportion.", "The states at the Fermi level are averaged over about 0.1 eV.", "A label such as Y1 counts that element's sites, in the structure's order.", "The formation energy is relative to hcp Y (ferromagnetic in r²SCAN, unlike the real metal; the moments lower that metal by about 40 meV per Y atom), fcc Pd (ferromagnetic in r²SCAN, unlike the real metal; the moments lower that metal by about 10 meV per Pd atom) and fcc Cu.", "Our list of phases has no other structure of this formula, so none was compared."], "values": {"formation_energy_eV_per_atom": -0.699, "energy_above_hull_meV_per_atom": 2, "cohesive_energy_eV_per_atom": 4.77, "band_gap_eV": 0.0, "states_at_fermi_level_per_eV_per_atom": 0.71, "unenhanced_sommerfeld_coefficient_mJ_per_K2_per_mol_of_atoms": 1.67, "density_g_per_cm3": 6.8, "volume_Å3_per_atom": 22.1, "magnetic_order": "none", "dimensions_of_bonding": 3, "is_polar": false, "nearest_neighbours_Å": {"Pd–Cu": 2.76, "Y–Pd": 2.89}, "neighbours": {"Y1": "5 Pd at 2.94 to 3.02 Å, 2 Cu at 3.02 Å and 8 Y at 3.69 to 3.77 Å", "Y2": "3 Pd (1 at 2.89 and 2 at 3.01 Å), 4 Cu (1 at 2.92, 1 at 2.98 and 2 at 3.02 Å) and 8 Y at 3.66 to 3.77 Å", "Y3": "6 Pd at 2.89 to 3.02 Å, 1 Cu at 2.91 Å and 8 Y at 3.69 to 3.80 Å", "Pd1": "2 Cu at 2.76 Å and 7 Y at 2.89 to 3.02 Å", "Pd2": "7 Y at 2.89 to 3.02 Å and 2 Pd at 2.90 Å", "Cu": "2 Pd at 2.76 Å and 7 Y at 2.91 to 3.02 Å"}, "lowest_mixture_of_other_formulas": [{"formula": "Y2PdCu", "space_group": "P2_1/m", "share_of_atoms": 0.667, "formation_energy_eV_per_atom": -0.591, "structure_is_from": "OQMD"}, {"formula": "YPd", "space_group": "Cmcm", "share_of_atoms": 0.333, "formation_energy_eV_per_atom": -0.921, "structure_is_from": "the Materials Project"}], "energy_above_that_mixture_meV_per_atom": 2}, "structure": {"cell": {"a": 5.517, "b": 4.543, "c": 10.665, "beta": 97.1}, "sites": [["Y", "2e", 0.094, 0.25, 0.2894], ["Y", "2e", 0.2442, 0.25, 0.9552], ["Y", "2e", 0.3831, 0.25, 0.6223], ["Pd", "2e", 0.5674, 0.25, 0.1901], ["Pd", "2e", 0.8539, 0.25, 0.5289], ["Cu", "2e", 0.7148, 0.25, 0.8573]], "relaxed_in": "r²SCAN", "before_relaxation": {"source": "a guess, made by putting other elements into another crystal's structure, and relaxing or resizing it with learned potentials", "space_group": "P2_1/m", "cell": {"a": 5.556, "b": 4.512, "c": 10.687, "beta": 97.09}, "sites": [["Y", "2e", 0.0959, 0.25, 0.2873], ["Y", "2e", 0.2457, 0.25, 0.956], ["Y", "2e", 0.3813, 0.25, 0.6227], ["Pd", "2e", 0.5712, 0.25, 0.1904], ["Pd", "2e", 0.8523, 0.25, 0.5281], ["Cu", "2e", 0.7142, 0.25, 0.8579]]}}, "notes_on_the_results": {"notes": ["The relaxed crystal is itself among the listed phases, one built by analogy with a form of Dy₃NiPd₂.", "No lower state came from starting with parallel or opposed spins."]}, "run_times": {"relaxation_and_ground_state": ["The learned potential PET-MAD, first guess at the structure, which DFT may not use (12 atoms): 11 s on 4 vCPUs (AMD EPYC).", "r²SCAN single point, 2 runs (12 atoms): 18 s (144 k-points, light settings) and 32 s (32 k-points, spin-polarised) on 4 vCPUs (AMD EPYC).", "r²SCAN single point, 11 runs (12 atoms): from 10 s (144 k-points, spin-polarised, light settings) to 20 s (360 k-points) on 16 vCPUs (AMD EPYC), summing to 2.7 min.", "r²SCAN relaxation (12 atoms, 144 k-points, 5 steps): 18 s on 16 vCPUs (AMD EPYC).", "r²SCAN single point with band energies (12 atoms, 180 k-points, bands at 257 k-points): 17 s on 16 vCPUs (AMD EPYC).", "Together these used 56 vCPU-minutes."]}}